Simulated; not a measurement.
{"formula": "Fe2CoAlC", "space_group": "P4/mmm", "property": "optical response and colour of a metal", "method": {"name": "r²SCAN", "program": "dft", "known_error": "In our tests on 21 metals, its reflectance near 633 nm missed the measured one by 4 percentage points in the median, but by 19 to 28 in copper, TiN and AuAl₂, and in an earlier test by 38 in VN."}, "notes": ["The spectrum is that of independent particles, without local fields or spin–orbit coupling. The free electrons' damping isn't calculated, but taken as 0.1 eV. The transitions between bands are smeared by 0.1 eV, and their lifetimes, which would smooth peaks and dips, are left out.", "A reflectance is a flat surface's at normal incidence, and the colour is that of its mirror reflection in daylight. They and ε are means over polarisations. The film is free-standing and has that mean ε, and the sunlight is AM1.5G. The sphere is far smaller than the wavelength, and a value for a range is a mean over photon energy.", "These are the figures of the magnetic order that is given, and can change much with that order. The plasma energy and colour can be far off if the moments are false. Its magnetic order, with its orbitals, has less symmetry than the structure, and so adds to any difference between polarisations. Domains, or warmth, would average that part out.", "The lowest plasmon is taken as the first energy at which ε₁ rises through zero with an ε₂ under 2, or under 5 if that zero is sharp. The strongest peak of energy loss can lie far higher. Over 8 eV ε₁ often grazes zero, so the plasmon can be many eV wide, and another zero could have counted. Its energy hasn't been tested against measurement.", "The remaining notes are on the crystal's structure and ground state.", "r²SCAN puts the magnetic metals Cr, Fe and Co too low in energy beside many of their compounds, so one that has been made can seem unstable, most of all where that element is among its competing phases.", "r²SCAN can give a metal moments that are too large, or that the real one lacks, and can choose the wrong order."], "caution": "The crystal's structure or ground state is in some doubt; see the notes after the results.", "structure": {"cell": {"a": 3.789, "c": 3.77}, "sites": [["Fe", "2e", 0, 0.5, 0.5], ["Co", "1a", 0, 0, 0], ["Al", "1c", 0.5, 0.5, 0], ["C", "1b", 0, 0, 0.5]], "relaxed_in": "r²SCAN", "starting_structure": "a calculated one from the Alexandria database"}, "values": {"unscreened_plasma_energy_of_free_electrons_eV": 2.55, "polarisation_of_plasmon_and_onset": "across c", "lowest_plasmon_eV": 16.9, "interband_onset_eV": null, "reflectance_percent": {"450 nm": 39, "550 nm": 39, "633 nm": 44, "650 nm": 44}, "permittivity_at_633_nm": {"ε1": 3.0, "ε2": 13}, "interband_ε2": {"0.5 eV": 51, "0.75 eV": 27, "1 eV": 20, "1.25 eV": 21, "1.5 eV": 21, "2 eV": 13, "3 eV": 11, "5 eV": 10}, "colour_CIELAB": {"L*": 70, "a*": 2, "b*": 1, "C*": 2}, "sunlight_absorbed_by_an_opaque_piece_percent": 52, "daylight_through_a_10_nm_film_percent": 35, "width_of_hyperbolic_range_eV": null, "absorption_of_a_small_sphere_in_water_um2_per_um3": {"400 to 700 nm": 14, "700 to 1350 nm": 6.2}, "mean_interband_ε2_from_800_to_2500_nm": 26}, "ground_state": {"method": "r²SCAN", "program": "dft", "energy_above_hull_meV_per_atom": 200, "magnetic_order": "antiferromagnetic"}, "notes_on_the_results": {"notes": ["The free electrons' plasma energy is 2.55 eV (2.7 across c and 2.2 along c). The plasmon is given for light polarised across c, where the crystal conducts best. That polarisation's ε₁ first rises through zero at 0.94 eV, but with an ε₂ of 22 that is too damped to count as a plasmon. The lowest zero that is sharp, or has little loss, is the plasmon at 16.90 eV.", "For light polarised across c, the ε₂ of the transitions between bands is already over 1 at 0.3 eV, the lowest energy that is looked at, so no onset is given. A clear window, in which it stays under 1 just above the plasmon, is looked for only where the plasmon lies under 5 eV.", "At 633 nm, by axis, ε is 1.6 + 14i across c and 5.8 + 12i along c. Depending on the polarisation, the reflectance runs from 39 to 49%, a contrast of 10 points.", "The absorption of a small sphere of it in water has no strong, clear peak between 0.5 and 5 eV, but rises to 42 μm² per μm³ by 5 eV. The sphere's plasmon needs ε₁ near −3.5 and a small ε₂.", "From 0.3 eV, the lowest energy that is looked at, to 0.99 eV, ε₁ is negative for one polarisation and positive for another, and that is the widest of several such stretches. But to count as hyperbolic it has to be larger in size than ε₂ in both, and no such range is 0.05 eV wide. Within that stretch it comes nearest at 0.81 eV, where ε is −5.7 + 27i across c and 3.2 + 23i along c.", "The order of its spins splits polarisations that the structure makes alike, so its contrast between polarisations and any hyperbolic range may owe something to that order, and aren't given as values.", "The remaining notes are on the crystal's structure and ground state.", "In its magnetic order, a distortion strains the crystal by up to 2.5%, which is averaged out in the structure that is given."]}, "run_times": {"this_property": ["r²SCAN single point with independent-particle optics (10 atoms, 800 k-points, 400-point k-mesh for the optics, 124 bands, k·p interpolation between the k-points, spin-polarised): 75 s on 16 vCPUs (AMD EPYC)."]}}